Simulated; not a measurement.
{"formula": "BaAg2SiSe2S2", "space_group": "C2", "property": "relaxed structure and formation energy", "method": {"name": "r²SCAN+rVV10", "program": "dft"}, "notes": ["A learned potential took the relaxation's first steps, and DFT finished it. No distortion of lower symmetry was looked for, except any that an order of spins or orbitals brings, so the crystal may be unstable against one.", "The hull is built from a list of measured and predicted phases of these elements, in the same method. Most of those were relaxed by a learned potential and then loosely by DFT, which in a few left the potential's cell as it was.", "In our tests the cohesive energies of 22 transition metals missed by 0.4 eV per atom on average, and a compound carries its elements' errors in proportion.", "The formation energy is relative to fcc Ag, bcc Ba, diamond Si, trigonal Se and orthorhombic S₈.", "Our list of phases has no other structure of this formula, so none was compared.", "r²SCAN+rVV10 puts Cu's and Ag's filled d levels too high, so such a compound's gap is typically 0.6 to 1.1 eV too narrow, and can close."], "values": {"formation_energy_eV_per_atom": -0.991, "energy_above_hull_meV_per_atom": 13, "cohesive_energy_eV_per_atom": 4.11, "band_gap_eV": 1.02, "gap_is_direct": false, "least_direct_gap_eV": 1.62, "density_g_per_cm3": 5.18, "volume_Å3_per_atom": 24.15, "magnetic_order": "none", "dimensions_of_bonding": 3, "is_polar": true, "nearest_neighbours_Å": {"Si–S": 2.12, "Si–Se": 2.27, "Ag–S": 2.58, "Ba–S": 3.28}, "neighbours": {"Ag": "2 S at 2.58 Å and 2 Se at 2.70 Å [AgS₂Se₂, with angles of 93 to 145°]", "Ba": "4 S (2 at 3.28 and 2 at 3.40 Å) and 4 Se (2 at 3.31 and 2 at 3.35 Å) [BaS₄Se₄ triangular dodecahedron]", "Si": "2 S at 2.12 Å and 2 Se at 2.27 Å [SiS₂Se₂ tetrahedron, angles 106 to 112°]", "Se": "1 Si at 2.27 Å, 2 Ag at 2.70 Å and 2 Ba at 3.31 and 3.35 Å", "S": "1 Si at 2.12 Å, 2 Ag at 2.58 Å and 2 Ba at 3.28 and 3.40 Å"}, "shortest_distances_of_other_pairs_Å": {"Ag–Si": 3.89, "Ag–Ba": 3.92}, "lowest_mixture_of_other_formulas": [{"formula": "Ag8SiSe6", "space_group": "Pmn2_1", "share_of_atoms": 0.469, "formation_energy_eV_per_atom": -0.23, "structure_is_from": "Alexandria"}, {"formula": "Ba2SiSe2S2", "space_group": "P2_1/m", "share_of_atoms": 0.219, "formation_energy_eV_per_atom": -1.835, "structure_is_from": "OQMD"}, {"formula": "BaSi2S5", "space_group": "Fd-3m", "share_of_atoms": 0.167, "formation_energy_eV_per_atom": -1.289, "structure_is_by_analogy": true}, {"formula": "Ba2SiS4", "space_group": "P2_1/m", "share_of_atoms": 0.146, "formation_energy_eV_per_atom": -1.919, "structure_is_by_analogy": true}], "energy_above_that_mixture_meV_per_atom": 13}, "structure": {"cell": {"a": 10.549, "b": 6.901, "c": 6.897, "beta": 129.69}, "sites": [["Ag", "4c", 0.25, 0, 0.263], ["Ba", "2a", 0, 0.5141, 0], ["Si", "2b", 0, 0.9881, 0.5], ["Se", "4c", 0.1486, 0.1872, 0.8414], ["S", "4c", 0.1537, 0.8131, 0.4725]], "relaxed_in": "r²SCAN+rVV10", "before_relaxation": {"source": "a calculated one from the Open Quantum Materials Database", "space_group": "C2", "cell": {"a": 10.774, "b": 6.962, "c": 6.959, "beta": 129.18}, "sites": [["Ag", "4c", 0.2498, 0, 0.2629], ["Ba", "2a", 0, 0.5039, 0], ["Si", "2b", 0, 0.9816, 0.5], ["Se", "4c", 0.1517, 0.1812, 0.8398], ["S", "4c", 0.1511, 0.8094, 0.4682]]}}, "notes_on_the_results": {"notes": ["Through its 2 Se and 2 S, Ag shares edges with 4 Ba, and corners with 4 Ag (Ag–S/Se–Ag 134 to 136°) and 4 Si. Through its 4 Se and 4 S, Ba shares edges with 8 Ag and 2 Si, and corners with 8 Ba and 4 Si. Through its 2 Se and 2 S, Si shares edges with 2 Ba, and corners with 8 Ag and 4 Ba.", "No moments survive from a start with parallel spins.", "The band gap is indirect, from the zone-boundary point k = (1, 0, 0) to Γ. The least direct gap lies at the zone-boundary point k = (1, 0, 0). Here k is in the reciprocal axes of the conventional cell."], "on_the_method": {"known_error": "On compounds with a large volume per atom in our tests, it missed measured formation enthalpies by 0.06 eV per atom and volumes by 1.7% on average. Its competing phases and elements may have used any of our builds. Put on one zero, their energies agreed within 0.13 meV per atom in nine of ten, but about one magnetic run in fifty ended in another state."}}, "run_times": {"relaxation_and_ground_state": ["The learned potential PET-MAD, first guess at the structure, which DFT may not use (8 atoms): 15 s on 4 vCPUs (AMD EPYC).", "r²SCAN+rVV10 single point, 2 runs (8 atoms): 18 s (60 k-points, spin-polarised) and 22 s (192 k-points) on 4 vCPUs (AMD EPYC).", "r²SCAN+rVV10 relaxation (8 atoms, 60 k-points, 6 steps): 11 s on 16 vCPUs (AMD EPYC).", "r²SCAN+rVV10 single point with band energies (8 atoms, 60 k-points, bands at 116 k-points): 12 s on 16 vCPUs (AMD EPYC).", "r²SCAN+rVV10 single point with band energies (8 atoms, 60 k-points, bands at 22 k-points): 15 s on 4 vCPUs (AMD EPYC).", "Together these used 11 vCPU-minutes."]}}